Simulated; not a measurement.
{"formula": "NdCoO3", "space_group": "Pnma", "property": "refractive index and optical absorption", "method": {"name": "r²SCAN+U by independent particles, moved to HSE06's gap, without excitons, local fields, phonons or spin–orbit coupling", "program": "our DFT code"}, "notes": ["The 4f electrons of Nd are held in the core, so every transition from or to them is missing, and the real crystal can absorb light below these onsets.", "The onsets share the error of HSE06's gap. In our tests on eight compounds of Cr, Fe, Co or Ni without moments, HSE06's gap was always wider than the measured one, by 0.5 to 2.3 eV, about as much as it lay above plain r²SCAN's.", "The remaining notes are on the crystal's structure and ground state.", "A real form can lie above another if it is made at high pressure or temperature. DFT can also misrank two forms, as r²SCAN puts rutile above anatase, and hcp Co above bcc.", "Nd is calculated as trivalent, with its 4f electrons held in the core, so their moment and levels are left out. Its PAW file is pslibrary's, regenerated with an added f projector that was set by agreement with VASP.", "In a compound of low-spin Fe, Co or Ni without moments, the gap in r²SCAN+U can be too wide as well as too narrow."], "caution": "Some of these results are doubtful; see the notes after them.", "structure": {"cell": {"a": 5.334, "b": 7.549, "c": 5.354}, "sites": [["Nd", "4c", 0.0349, 0.25, 0.4929], ["Co", "4a", 0, 0, 0], ["O", "4c", 0.4924, 0.25, 0.5703], ["O", "8d", 0.2185, 0.5379, 0.7187]], "relaxed_in": "r²SCAN+U (U = 2.3 eV on Co)", "starting_structure": "a calculated one from the Materials Project"}, "values": {"refractive_index_at_long_wavelengths": 2.41, "electronic_permittivity": 5.81, "refractive_index_at_589_nm": 2.57, "refractive_index_at_589_nm_by_polarisation": {"along a": 2.57, "along b": 2.55, "along c": 2.59}, "birefringence_at_long_wavelengths": 0.035, "birefringence_at_589_nm": 0.044, "abbe_number": 9.9, "onset_of_direct_absorption_at_1_per_μm_eV": 3.01, "onset_above_band_gap_eV": 0.11, "onset_of_direct_absorption_at_10_per_μm_eV": 3.22, "direct_absorption_at_589_nm_per_μm": 0, "efficiency_of_an_ideal_solar_cell_0.5_μm_thick_by_direct_absorption_percent": 4.6}, "ground_state": {"method": "r²SCAN+U", "program": "our DFT code", "energy_above_hull_meV_per_atom": 7, "magnetic_order_without_4f_moments": "none"}, "notes_on_the_results": {"notes": ["The shift to HSE06's gap, of 1.24 eV, is probably set by d or f levels. It would then be false for the other transitions, and this spectrum far from the real one.", "Every transition is moved up by 1.24 eV, which makes the least direct gap 2.90 eV, as in HSE06. That is also its band gap.", "The transition across r²SCAN+U's least direct gap, at Γ, is forbidden or nearly so: its Kane energy 2|p|²/m is under 0.01 eV. The first transition at that point whose mean Kane energy is 1 eV or more lies 0.46 eV higher.", "The polarisations' onsets lie close together: their spread, from where one reaches 1 per μm to where all do, is 0.04 eV.", "Up to 10 eV, the mean ε₂, smoothed, has peaks of 7.6 at 4.1 eV and 3.5 at 6.4 eV.", "Sunlight (AM1.5G) offers 2.4 mA/cm² above the band gap of 2.90 eV, of which a film 500 nm thick on a mirror, with no reflection at its front, absorbs 1.9. With only the radiative loss of a perfect absorber with that gap, a film's efficiency would be 4.6%.", "If this gap lies between the filled and the empty d levels of Co, HSE06 may overstate it, since in pyrite it sets such levels over 1 eV farther apart than GW does (Zhang and Jiang, 2021, Front. Chem. 9, 747972). The onsets would then be too high, and the index too low.", "The remaining notes are on the crystal's structure and ground state.", "The crystal lies 7 meV per atom above another structure of this formula, one built by analogy with a form of LaCoO₃, in space group R-3c."], "on_the_method": {"known_error": "In our test on pyrite, in which so large a shift was set by d levels, this method put the edge of absorption over 1 eV too high."}}, "run_times": {"this_property": ["Our DFT code, HSE06 single point with band energies (20 atoms, 54 k-points, bands at 8 k-points): 3.9 min on 16 vCPUs (AMD EPYC).", "Our DFT code, r²SCAN+U single point with independent-particle optics, 2 runs (20 atoms, 200 k-points): 44 s (1 k-point for the optics, 67 empty bands) and 13 min (92 empty bands) on 4 vCPUs (AMD EPYC).", "Together these used 1.9 vCPU-hours."]}}